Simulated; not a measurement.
{"formula": "Al2TiCl8", "space_group": "C2/c", "property": "phonon spectrum", "method": {"name": "harmonic phonons by finite displacements in r²SCAN+U+rVV10", "program": "The DFT code for the forces and phonopy 4.13 for the interpolation, with our own scripts for the force constants and sums", "known_error": "In our tests of r²SCAN on magnetic insulators, mostly with a U, the highest optical frequency at Γ, without any longitudinal shift, was typically 1% from the measured one and at worst 35% (17 crystals), and the entropy, which lacks the spins' part, up to 22% too low (4)."}, "notes": ["The force constants are from frozen waves at 6 distinct wavevectors, on a superlattice that is at least 14 Å across.", "The LO–TO splitting is from Born charges and ε∞ found by perturbation theory with PBEsol+U, on the crystal as relaxed in PBEsol+U, with a U of 4 eV on Ti, so the longitudinal modes and the highest frequency are less sure than the rest.", "The optical frequencies at Γ are without the shift of the longitudinal modes.", "The sums over the modes are given whether or not the crystal survives to each temperature, and leave out anharmonicity, thermal expansion and the spins' part.", "An instability between the calculated wavevectors could be missed, as could a weak one to a uniform strain.", "The Debye temperature is that of a Debye spectrum with the same mean frequency, and can lie far from the usual one, which rests on the sound waves.", "The dispersion's lines are in the reciprocal axes of the conventional cell, and run from Γ up to the wave that doubles the primitive cell. A point with * is interpolated, which is least sure for the lowest branches, and can make a real mode imaginary. At ζ = 0 the longitudinal modes have their shift for that direction.", "Wavevectors q are in the reciprocal axes of the conventional cell.", "The remaining notes are on the crystal's structure and ground state.", "In our tests on five chlorides and bromides, the gap in r²SCAN with a U was up to 1.5 eV too narrow.", "r²SCAN+U+rVV10 can choose the wrong magnetic order, or give one to a crystal that really has none."], "values": {"has_imaginary_modes": false, "highest_frequency_cm-1": 572, "optical_frequencies_at_gamma_cm-1": [46, 55, 56, 56, 61, 62, 66, 77, 78, 78, 81, 87, 89, 91, 92, 95, 103, 103, 113, 118, 119, 120, 123, 130, 144, 148, 148, 150, 154, 162, 163, 164, 169, 180, 181, 194, 196, 205, 210, 218, 241, 244, 249, 257, 259, 267, 267, 341, 341, 342, 344, 444, 445, 450, 452, 467, 468, 470, 490, 538, 545, 545, 547], "highest_longitudinal_frequency_at_gamma_cm-1": 572, "frequencies_at_zone_boundary_cm-1": {"q = (1, 0, 0)": [25, 38, 48, 49, 53, 54, 55, 57, 66, 66, 72, 75, 77, 78, 82, 84, 93, 94, 95, 101, 102, 104, 115, 118, 125, 126, 133, 139, 150, 152, 153, 153, 158, 162, 163, 174, 180, 181, 196, 197, 201, 209, 219, 241, 245, 248, 260, 261, 266, 277, 340, 342, 342, 344, 442, 445, 449, 462, 463, 466, 470, 509, 544, 544, 545, 551], "q = (1/2, 1/2, 0)": [31, 39, 43, 46, 49, 52, 62, 62, 66, 67, 70, 73, 76, 76, 85, 85, 90, 94, 96, 99, 110, 112, 116, 119, 124, 126, 127, 144, 146, 147, 149, 155, 162, 164, 165, 174, 181, 183, 189, 198, 200, 217, 219, 238, 240, 245, 259, 262, 266, 276, 340, 341, 343, 343, 441, 444, 452, 458, 462, 464, 475, 487, 540, 549, 550, 566], "q = (1, 0, 1/2)": [31, 31, 34, 34, 58, 58, 61, 61, 68, 68, 72, 72, 79, 79, 81, 81, 88, 88, 101, 101, 109, 109, 111, 111, 128, 128, 135, 135, 148, 148, 155, 155, 162, 162, 169, 169, 183, 183, 190, 190, 209, 209, 229, 229, 252, 252, 263, 263, 264, 264, 341, 341, 344, 344, 447, 447, 451, 451, 466, 466, 491, 491, 542, 542, 552, 552], "q = (0, 0, 1/2)": [32, 32, 35, 35, 53, 53, 58, 58, 65, 65, 75, 75, 76, 76, 87, 87, 98, 98, 101, 101, 104, 104, 109, 109, 128, 128, 137, 137, 147, 147, 153, 153, 161, 161, 169, 169, 183, 183, 192, 192, 207, 207, 229, 229, 250, 250, 261, 261, 272, 272, 340, 340, 343, 343, 447, 447, 450, 450, 469, 469, 494, 494, 543, 543, 546, 546], "q = (1/2, 1/2, 1/2)": [37, 39, 44, 44, 49, 54, 56, 61, 64, 65, 68, 74, 76, 80, 82, 85, 90, 96, 96, 99, 112, 112, 115, 116, 126, 126, 139, 140, 147, 149, 150, 151, 160, 161, 167, 167, 182, 183, 193, 195, 208, 208, 227, 229, 246, 248, 259, 260, 270, 270, 340, 341, 343, 344, 442, 445, 449, 454, 469, 471, 477, 478, 540, 547, 553, 566]}, "dispersion_cm-1": {"(ζ, 0, 0)": {"ζ = 0": [0, 0, 0, 46, 55, 56, 56, 61, 62, 66, 77, 78, 79, 81, 87, 89, 91, 92, 95, 103, 103, 113, 118, 120, 120, 123, 130, 147, 148, 148, 150, 155, 162, 163, 164, 169, 179, 181, 194, 196, 205, 211, 218, 241, 246, 249, 259, 262, 267, 267, 341, 341, 342, 344, 444, 445, 452, 467, 467, 469, 470, 490, 538, 545, 547, 555], "ζ = 1/2*": [16, 24, 33, 49, 51, 51, 60, 61, 64, 65, 75, 75, 76, 79, 86, 86, 92, 93, 95, 100, 102, 109, 116, 119, 123, 124, 132, 142, 148, 151, 152, 154, 159, 163, 164, 171, 181, 181, 195, 196, 203, 210, 219, 241, 245, 249, 260, 261, 266, 272, 340, 342, 342, 344, 443, 446, 449, 465, 466, 467, 469, 501, 542, 544, 546, 554], "ζ = 1": [25, 38, 48, 49, 53, 54, 55, 57, 66, 66, 72, 75, 77, 78, 82, 84, 93, 94, 95, 101, 102, 104, 115, 118, 125, 126, 133, 139, 150, 152, 153, 153, 158, 162, 163, 174, 180, 181, 196, 197, 201, 209, 219, 241, 245, 248, 260, 261, 266, 277, 340, 342, 342, 344, 442, 445, 449, 462, 463, 466, 470, 509, 544, 544, 545, 551]}, "(0, ζ, 0)": {"ζ = 0": [0, 0, 0, 46, 55, 56, 56, 61, 62, 66, 77, 78, 78, 81, 87, 89, 91, 92, 95, 103, 103, 113, 118, 119, 120, 124, 130, 144, 148, 149, 150, 154, 163, 163, 164, 169, 179, 181, 194, 196, 205, 210, 218, 241, 244, 249, 257, 259, 267, 279, 341, 342, 342, 344, 444, 445, 450, 458, 467, 468, 470, 490, 538, 545, 547, 572], "ζ = 1/2*": [33, 39, 41, 47, 52, 53, 60, 61, 65, 67, 70, 71, 78, 78, 85, 87, 88, 94, 95, 99, 110, 111, 118, 118, 122, 126, 127, 143, 146, 147, 150, 155, 162, 164, 164, 174, 181, 182, 189, 198, 199, 218, 219, 238, 240, 245, 259, 262, 265, 276, 340, 342, 343, 343, 441, 443, 454, 456, 462, 465, 474, 488, 541, 544, 553, 567], "ζ = 1": [25, 38, 48, 49, 53, 54, 55, 57, 66, 66, 72, 75, 77, 78, 82, 84, 93, 94, 95, 101, 102, 104, 115, 118, 125, 126, 133, 139, 150, 152, 153, 153, 158, 162, 163, 174, 180, 181, 196, 197, 201, 209, 219, 241, 245, 248, 260, 261, 266, 277, 340, 342, 342, 344, 442, 445, 449, 462, 463, 466, 470, 509, 544, 544, 545, 551]}, "(0, 0, ζ)": {"ζ = 0": [0, 0, 0, 46, 55, 56, 56, 61, 62, 66, 77, 78, 79, 81, 87, 89, 91, 92, 95, 103, 103, 113, 118, 120, 120, 123, 131, 147, 148, 148, 150, 155, 162, 164, 164, 169, 179, 181, 194, 196, 205, 211, 218, 241, 245, 249, 259, 267, 267, 273, 341, 341, 342, 344, 444, 445, 452, 454, 467, 470, 490, 500, 538, 545, 547, 548], "ζ = 1/4*": [17, 18, 31, 46, 46, 55, 56, 58, 67, 70, 75, 76, 76, 77, 88, 88, 92, 96, 100, 101, 102, 109, 110, 116, 125, 129, 131, 145, 147, 148, 148, 158, 160, 162, 167, 168, 181, 182, 193, 193, 206, 210, 221, 236, 248, 250, 259, 264, 270, 273, 340, 342, 342, 344, 445, 446, 450, 452, 468, 470, 491, 498, 540, 545, 546, 547], "ζ = 1/2": [32, 32, 35, 35, 53, 53, 58, 58, 65, 65, 75, 75, 76, 76, 87, 87, 98, 98, 101, 101, 104, 104, 109, 109, 128, 128, 137, 137, 147, 147, 153, 153, 161, 161, 169, 169, 183, 183, 192, 192, 207, 207, 229, 229, 250, 250, 261, 261, 272, 272, 340, 340, 343, 343, 447, 447, 450, 450, 469, 469, 494, 494, 543, 543, 546, 546]}}, "density_of_states": {"bin_width_cm-1": 40, "percent_of_modes": [4, 17, 15, 13, 11, 6, 9, 0, 6, 0, 0, 10, 2, 5, 1]}, "mean_frequency_cm-1": 212, "mean_frequency_by_element_cm-1": {"Al": 360, "Ti": 188, "Cl": 179}, "debye_temperature_of_the_mean_frequency_K": 408, "widest_gap_cm-1": 97, "branch_groups": [{"branches": 50, "range_cm-1": [0, 279], "kinetic_energy_percent": {"Cl": 80, "Ti": 12}}, {"branches": 4, "range_cm-1": [340, 344], "kinetic_energy_percent": {"Cl": 98}}, {"branches": 8, "range_cm-1": [441, 510], "kinetic_energy_percent": {"Al": 64, "Cl": 35}}, {"branches": 4, "range_cm-1": [538, 572], "kinetic_energy_percent": {"Al": 66, "Cl": 34}}], "zero_point_energy_meV_per_atom": 39.5, "vibrational_free_energy_meV_per_atom": {"50 K": 39, "100 K": 34, "200 K": 15, "298 K": -15, "600 K": -145, "1000 K": -377}, "vibrational_entropy_J_per_K_mol_atoms": {"50 K": 4.9, "100 K": 12.4, "200 K": 24.3, "298 K": 32.8, "600 K": 49.1, "1000 K": 61.6}, "isochoric_heat_capacity_J_per_K_mol_atoms": {"50 K": 7.8, "100 K": 14.1, "200 K": 19.9, "298 K": 22.2, "600 K": 24.2, "1000 K": 24.7}, "isochoric_specific_heat_at_298_K_J_per_g_K": 0.634, "mean_on_site_force_constant_N_per_m": {"Al": 261, "Ti": 122, "Cl": 101}, "rms_displacement_along_one_axis_at_298_K_Å": {"Al": 0.153, "Ti": 0.152, "Cl": 0.174}, "rms_displacement_along_one_axis_at_0_K_Å": {"Al": 0.059, "Ti": 0.055, "Cl": 0.066}, "rms_displacement_by_axis_at_298_K_Å": {"Al": {"a": 0.149, "b": 0.163, "c": 0.13}, "Ti": {"a": 0.159, "b": 0.154, "c": 0.123}, "Cl": {"a": 0.174, "b": 0.183, "c": 0.156}}}, "structure": {"cell": {"a": 17.004, "b": 7.495, "c": 11.8, "beta": 131.48}, "sites": [["Al", "8f", 0.0924, 0.2427, 0.0364], ["Ti", "4e", 0, 0.4875, 0.25], ["Cl", "8f", 0.0663, 0.2611, 0.6825], ["Cl", "8f", 0.0893, 0.2418, 0.2176], ["Cl", "8f", 0.1592, 0.4891, 0.0347], ["Cl", "8f", 0.1697, 0.0133, 0.0525]], "relaxed_in": "r²SCAN+U+rVV10 (U = 1.4 eV on Ti)", "starting_structure": "a measured one from the Crystallography Open Database"}, "ground_state": {"method": "r²SCAN+U+rVV10", "program": "dft", "energy_above_hull_meV_per_atom": 21, "magnetic_order": "antiferromagnetic"}, "notes_on_the_results": {"notes": ["The zone's boundary is listed only where a wave doubles the cell. The softest mode there has 74% of its kinetic energy on Cl, 14% on Al and 12% on Ti, and moves the atoms mostly along b.", "The forces are those of its calculated antiferromagnetic order at 0 K."]}, "run_times": {"this_property": ["r²SCAN+U+rVV10 single point, 153 runs (spin-polarised): from 39 s (22 atoms, 64 k-points) to 3.9 min (44 atoms, 32 k-points) on 16 vCPUs, summing to 4.1 h.", "PBEsol+U single point, 4 runs (22 atoms, spin-polarised): from 13 s (12 k-points, light settings) to 27 s (18 k-points) on 4 vCPUs (Intel Xeon), summing to 75 s.", "PBEsol+U search for the lowest filling of the orbitals, 2 runs (22 atoms, 9 k-points, spin-polarised, light settings): 22 to 60 s each on 4 vCPUs (Intel Xeon).", "PBEsol+U relaxation, 3 runs (22 atoms, spin-polarised): from 15 s (18 k-points, 2 steps) to 40 s (18 k-points, 9 steps) on 16 vCPUs (AMD EPYC), summing to 82 s.", "PBEsol+U single point with band energies, 2 runs (22 atoms, 60 k-points, spin-polarised): 37 s (bands at 27 k-points) and 41 s (bands at 59 k-points) on 16 vCPUs (AMD EPYC).", "PBEsol+U DFPT permittivity and Born charges with their ground state (22 atoms, 18 k-points, 32-point k-mesh for the field's response in a reduced basis, spin-polarised): 3.7 min on 16 vCPUs (AMD EPYC).", "phonopy, phonon spectrum and thermal properties from given force constants (22 atoms): 7 s on 4 vCPUs (AMD EPYC).", "phonopy, phonon density of states from given force constants (22 atoms): 3 s on 4 vCPUs (AMD EPYC).", "phonopy, phonon dispersion from given force constants (22 atoms): 2 s on 4 vCPUs (AMD EPYC).", "Together these used 68 vCPU-hours."]}}